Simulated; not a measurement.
{"formula": "C17H19N", "space_group": "P-1", "property": "spin–orbit splittings at the band edges", "method": {"name": "r²SCAN with spin–orbit coupling", "program": "dft", "known_error": "In our tests on 11 semiconductors with no atom heavier than tellurium, r²SCAN's split-off energies were typically 5% under the measured ones (in Carrier and Wei, arXiv:cond-mat/0403409), while its gaps are usually too narrow, and its spin splittings have had only one test against measurement (Sakano et al., arXiv:1205.3005)."}, "notes": ["The bands, and so the gap, were made self-consistent with spin–orbit coupling, with no atom moved.", "The crystal has an inversion, which with time reversal keeps every level twofold, so no band's spins are split.", "Coordinates of k are in the reciprocal axes of the conventional cell.", "The remaining notes are on the crystal's structure and ground state.", "In a crystal of molecules, the gap in r²SCAN+rVV10 was typically 35 to 45% narrower than by G₀W₀ in our tests."], "values": {"r²SCAN_gap_without_the_coupling_eV": 3.77, "r²SCAN_gap_with_the_coupling_eV": 3.77, "valence_top_at": "near k = (0.5, 0.33, 0.33)", "conduction_bottom_at": "zone-boundary point k = (0, 0.5, 0)", "valence_spin_splitting_meV": 0, "valence_spin_splitting_coefficient_α_eV_Å": 0, "conduction_spin_splitting_meV": 0, "conduction_spin_splitting_coefficient_α_eV_Å": 0}, "structure": {"cell": {"a": 5.414, "b": 11.168, "c": 11.042, "alpha": 74.21, "beta": 88.77, "gamma": 81.12}, "sites": [["C", "2i", 0.0082, 0.0163, 0.3096], ["C", "2i", 0.0539, 0.9151, 0.2576], ["C", "2i", 0.1231, 0.7897, 0.0315], ["C", "2i", 0.1698, 0.1053, 0.2871], ["C", "2i", 0.1797, 0.6713, -0.0138], ["C", "2i", 0.1932, 0.4306, 0.3911], ["C", "2i", 0.1972, 0.5531, 0.0964], ["C", "2i", 0.202, 0.327, 0.4956], ["C", "2i", 0.2623, 0.9002, 0.1834], ["C", "2i", 0.3144, 0.7869, 0.1325], ["C", "2i", 0.3759, 0.0923, 0.2118], ["C", "2i", 0.3836, 0.5568, 0.1972], ["C", "2i", 0.3956, 0.4443, 0.3106], ["C", "2i", 0.3823, 0.7509, 0.5577], ["C", "2i", 0.3921, 0.6473, 0.6624], ["C", "2i", 0.4144, 0.2354, 0.5212], ["C", "2i", 0.422, 0.9902, 0.1607], ["H", "2i", 0.0633, 0.2046, 0.9276], ["H", "2i", 0.0704, 0.1548, 0.7245], ["H", "2i", 0.0138, 0.5458, 0.1396], ["H", "2i", 0.0375, 0.6715, 0.9174], ["H", "2i", 0.0282, 0.502, 0.3716], ["H", "2i", 0.0421, 0.3179, 0.5565], ["H", "2i", 0.1539, 0.9747, 0.6322], ["H", "2i", 0.1221, 0.8743, 0.9531], ["H", "2i", 0.1377, 0.1838, 0.3285], ["H", "2i", 0.2542, 0.4684, 0.0648], ["H", "2i", 0.2149, 0.8205, 0.536], ["H", "2i", 0.2321, 0.6367, 0.7231], ["H", "2i", 0.3584, 0.6711, 0.9373], ["H", "2i", 0.4234, 0.6728, 0.3078], ["H", "2i", 0.4236, 0.1538, 0.6021], ["H", "2i", 0.4135, 0.0212, 0.8954], ["H", "2i", 0.4292, 0.445, 0.8456], ["H", "2i", 0.5039, 0.1605, 0.1951], ["H", "2i", 0.4999, 0.7868, 0.0882], ["N", "2i", 0.3098, 0.6724, 0.2358]], "relaxed_in": "r²SCAN+rVV10", "starting_structure": "a measured one from the Crystallography Open Database"}, "ground_state": {"method": "r²SCAN+rVV10", "program": "dft", "energy_above_hull_meV_per_atom": 125, "magnetic_order": "none"}, "notes_on_the_results": {"notes": ["Without the coupling, neither edge is a threefold level that lies clear of the other bands, so no split-off energy is given.", "The remaining notes are on the crystal's structure and ground state.", "Its volume ends 9% smaller than in the measured structure from which it began. The calculation leaves out thermal and zero-point expansion."]}, "run_times": {"this_property": ["r²SCAN single point, 2 runs (74 atoms): 12 s (16 k-points) and 21 s (72 k-points) on 16 vCPUs.", "r²SCAN single point with band energies, 3 runs (74 atoms, 16 k-points): from 12 s (bands at 15 k-points) to 34 s (bands at 76 k-points) on 16 vCPUs, summing to 67 s.", "r²SCAN+SOC single point with band energies (74 atoms, 16 k-points, with a search for the band edges over many further k-points): 32 s on 16 vCPUs (Intel Xeon).", "Together these used 35 vCPU-minutes."]}}